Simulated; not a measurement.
{"formula": "K2B4O7", "space_group": "P-1", "property": "relaxed structure and ground state", "method": {"name": "optB86b-vdW", "program": "VASP 6.6.1", "in_general": "The crystal is relaxed with density functional theory in VASP, a plane-wave PAW code, using optB86b-vdW, a nonlocal van der Waals functional, with spin. DFT starts from a learned potential's guess (PET-MAD or PET-OMat) where that lies near the starting structure, and from the starting structure too where the guess goes far. A few collinear magnetic orders are tried wherever a moment survives, and the relaxation keeps the starting symmetry unless such an order lowers it. All this is at 0 K, for perfectly ordered crystals, without zero-point energy, spin–orbit coupling or a Hubbard U. VASP gives the energies, forces and stresses, and our own optimiser moves the atoms and the cell, with the stress corrected for the finite cutoff."}, "structure": {"cell": {"a": 6.502, "b": 9.546, "c": 10.41, "alpha": 89.45, "beta": 77.17, "gamma": 78.69}, "sites": [["K", "2i", 0.1188, 0.1294, 0.0434], ["K", "2i", 0.1643, 0.5224, 0.1267], ["K", "2i", 0.2439, 1.0064, 0.4044], ["K", "2i", 0.2925, 0.6291, 0.5045], ["B", "2i", 0.0449, 0.1528, 0.7319], ["B", "2i", 0.1612, 0.3037, 0.5476], ["B", "2i", 0.3134, 0.9109, 0.7279], ["B", "2i", 0.3099, 0.3129, 0.7496], ["B", "2i", 0.3721, 0.8118, 0.1574], ["B", "2i", 0.3769, 0.556, 0.814], ["B", "2i", 0.3775, 0.3006, 0.3156], ["B", "2i", 0.4495, 0.7804, 0.9055], ["O", "2i", 0.0052, 0.2303, 0.6105], ["O", "2i", 0.1557, 0.8739, 0.181], ["O", "2i", 0.1489, 0.2316, 0.8064], ["O", "2i", 0.1754, 0.01, 0.6745], ["O", "2i", 0.1721, 0.3254, 0.4145], ["O", "2i", 0.2665, 0.4461, 0.8344], ["O", "2i", 0.3065, 0.9064, 0.8609], ["O", "2i", 0.295, 0.3545, 0.6117], ["O", "2i", 0.3306, 0.658, 0.915], ["O", "2i", 0.344, 0.255, 0.1911], ["O", "2i", 0.4615, 0.8137, 0.6376], ["O", "2i", 0.4633, 0.7657, 0.2621], ["O", "2i", 0.4684, 0.4355, 0.2998], ["O", "2i", 0.4964, 0.8056, 0.0321]], "relaxed_in": "optB86b-vdW", "starting_structure": "a measured one from the Crystallography Open Database", "before_relaxation": {"space_group": "P-1", "cell": {"a": 6.484, "b": 9.604, "c": 10.413, "alpha": 89.28, "beta": 77.25, "gamma": 78.75}, "sites": [["K", "2i", 0.1306, 0.1249, 0.0414], ["K", "2i", 0.1639, 0.52, 0.1255], ["K", "2i", 0.2508, 0.9988, 0.4071], ["K", "2i", 0.2876, 0.6257, 0.5026], ["B", "2i", 0.0498, 0.1547, 0.7321], ["B", "2i", 0.1685, 0.3, 0.5461], ["B", "2i", 0.3088, 0.9112, 0.7296], ["B", "2i", 0.3134, 0.3137, 0.7492], ["B", "2i", 0.3668, 0.8075, 0.1562], ["B", "2i", 0.3747, 0.5566, 0.8119], ["B", "2i", 0.3839, 0.2978, 0.3157], ["B", "2i", 0.4431, 0.7772, 0.9055], ["O", "2i", 0.0119, 0.23, 0.6102], ["O", "2i", 0.1519, 0.8687, 0.181], ["O", "2i", 0.1553, 0.2313, 0.8057], ["O", "2i", 0.1762, 0.0121, 0.6775], ["O", "2i", 0.1803, 0.3206, 0.4147], ["O", "2i", 0.2669, 0.4467, 0.8306], ["O", "2i", 0.2982, 0.9015, 0.8621], ["O", "2i", 0.3034, 0.3501, 0.6101], ["O", "2i", 0.329, 0.6545, 0.9134], ["O", "2i", 0.351, 0.2554, 0.1907], ["O", "2i", 0.4554, 0.8167, 0.639], ["O", "2i", 0.4593, 0.7619, 0.2593], ["O", "2i", 0.4749, 0.431, 0.3019], ["O", "2i", 0.4884, 0.8023, 0.0314]]}}, "values": {"volume_Å3_per_atom": 11.87, "density_g_per_cm3": 2.51, "formation_energy_eV_per_atom": -2.52, "band_gap_eV": 4.95, "least_direct_gap_eV": 4.99, "magnetic_order": "none"}, "measured": ["Measured at an unlisted temperature: a = 6.484 Å, b = 9.604 Å, c = 10.413 Å, α = 89.28°, β = 77.25° and γ = 78.75° (Krogh-Moe, Acta Crystallographica B 28, 3089, 1972; COD 2107366). The relaxed volume is 0.4% smaller. In the measured cell, the relaxed fractional coordinates put every atom within 0.09 Å of its measured place."], "notes_on_the_results": {"notes": ["Relaxed K₂B₄O₇: space group P-1, 52 atoms in the primitive cell, 11.87 Å³ per atom, 2.51 g/cm³", "Neighbours: K1 has 8 O (6 at 2.63 to 2.81 and 2 at 3.16 to 3.24 Å) [2 more O at 3.53 to 3.54 Å]. K2 has 10 O at 2.67 to 3.53 Å [2 more O at 3.58 to 3.63 Å]. K3 has 10 O at 2.71 to 3.42 Å and 1 K at 3.37 Å [1 more O at 3.65 Å]. K4 has 8 O at 2.64 to 2.93 Å [1 more O at 3.34 Å]. B1, B4, B7 and B8 have 4 O at 1.44 to 1.51 Å. B2, B3, B5 and B6 have 3 O at 1.37 to 1.39 Å. O1 and O9 have 2 B at 1.38 to 1.51 Å (117 to 121° apart) and 3 K (1 at 2.64 to 2.67 and 2 at 2.98 to 3.33 Å). O2 and O11 have 2 B at 1.38 to 1.51 Å (120 to 136° apart) and 3 K (2 at 2.78 to 2.88 and 1 at 3.24 to 3.42 Å). O3, O4, O5, O7, O8 and O12 have 2 B at 1.37 to 1.51 Å (116 to 129° apart) and 2 K at 2.63 to 3.05 Å. O6 has 2 B at 1.37 and 1.50 Å (127° apart) and 2 K at 2.70 and 3.03 Å. O10 has 2 B at 1.45 and 1.47 Å (110° apart) and 3 K (1 at 2.73, 1 at 2.77 and 1 at 3.29 Å). O13 has 2 B at 1.39 and 1.51 Å (117° apart) and 3 K (1 at 2.73, 1 at 2.82 and 1 at 2.96 Å). O14 has 2 B at 1.37 and 1.45 Å (131° apart) and 1 K at 2.64 Å. The shortest K–B distance is 3.05 Å and K–K 3.26 Å.", "Formation energy: −2.520 eV per atom, from bcc K (space group Im-3m), α-rhombohedral B (space group R-3m) and O₂ molecules.", "Magnetism: no moments survive from a start with parallel spins.", "Band gap (optB86b-vdW): 4.95 eV, indirect, from a point near k = (0.46, 0.37, 0.05) to Γ. The least direct gap is 4.99 eV, at Γ. Here k is in the reciprocal axes of the conventional cell."]}, "run_times": {"this_calculation": ["The learned potential PET-MAD, first guess at the structure, which DFT may not use (52 atoms): 28 s on 4 vCPUs (Intel Xeon).", "VASP, optB86b-vdW single point, 2 runs (52 atoms): 4.6 min (12 k-points, spin-polarised, light settings) and 7.7 min (40 k-points) on 32 vCPUs (AMD EPYC).", "The learned potential PET-OMat, finite-difference Hessian to precondition DFT's relaxation (52 atoms): 23 s on 4 vCPUs (Intel Xeon).", "VASP, optB86b-vdW relaxation (52 atoms, 12 k-points, 5 steps): 11 min on 32 vCPUs (Intel Xeon).", "VASP, optB86b-vdW single point with band energies (52 atoms, 18 k-points, bands at 112 k-points): 19 min on 32 vCPUs (AMD EPYC).", "Together these used 23 vCPU-hours."]}}